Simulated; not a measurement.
{"formula": "CaY3Pt8", "space_group": "P3m1", "property": "optical response and colour of a metal", "method": {"name": "r²SCAN", "program": "dft", "known_error": "In our tests on 21 metals, its reflectance near 633 nm missed the measured one by 4 percentage points in the median, but by 19 to 28 in copper, TiN and AuAl₂, and in an earlier test by 38 in VN."}, "notes": ["The spectrum is that of independent particles, without local fields or spin–orbit coupling. The free electrons' damping isn't calculated, but taken as 0.1 eV. The transitions between bands are smeared by 0.1 eV, and their lifetimes, which would smooth peaks and dips, are left out.", "A reflectance is a flat surface's at normal incidence, and the colour is that of its mirror reflection in daylight. They and ε are means over polarisations. The film is free-standing and has that mean ε, and the sunlight is AM1.5G. The sphere is far smaller than the wavelength, and a value for a range is a mean over photon energy.", "The lowest plasmon is taken as the first energy at which ε₁ rises through zero with an ε₂ under 2, or under 5 if that zero is sharp."], "values": {"unscreened_plasma_energy_of_free_electrons_eV": 2.91, "least_unscreened_plasma_energy_over_polarisations_eV": 2.82, "polarisation_of_plasmon_and_onset": "none, as they are those of the mean ε", "lowest_plasmon_eV": null, "interband_onset_eV": null, "reflectance_percent": {"450 nm": 53, "550 nm": 52, "633 nm": 55, "650 nm": 56}, "permittivity_at_633_nm": {"ε1": -0.36, "ε2": 20}, "interband_ε2": {"0.5 eV": 69, "0.75 eV": 63, "1 eV": 40, "1.25 eV": 35, "1.5 eV": 27, "2 eV": 19, "3 eV": 16, "5 eV": 6.2}, "plasmonic_quality_−ε1/ε2_at_633_nm": 0.02, "colour_CIELAB": {"L*": 78, "a*": 0, "b*": -1, "C*": 1}, "sunlight_absorbed_by_an_opaque_piece_percent": 41, "daylight_through_a_10_nm_film_percent": 22, "width_of_hyperbolic_range_eV": 0.0, "absorption_of_a_small_sphere_in_water_um2_per_um3": {"400 to 700 nm": 14, "700 to 1350 nm": 4.7}, "mean_interband_ε2_from_800_to_2500_nm": 45}, "structure": {"cell": {"a": 5.421, "c": 8.827}, "sites": [["Ca", "1a", 0, 0, 0], ["Y", "1a", 0, 0, 0.3664], ["Y", "1b", "1/3", "2/3", 0.5074], ["Y", "1b", "1/3", "2/3", 0.8799], ["Pt", "1c", "2/3", "1/3", 0.4394], ["Pt", "1c", "2/3", "1/3", 0.9394], ["Pt", "3d", 0.4977, 0.5023, 0.1908], ["Pt", "3d", 0.8356, 0.1644, 0.6875]], "relaxed_in": "r²SCAN", "starting_structure": "a calculated one from the Alexandria database"}, "ground_state": {"method": "r²SCAN", "program": "dft", "energy_above_hull_meV_per_atom": 87, "magnetic_order": "none"}, "notes_on_the_results": {"notes": ["The free electrons' plasma energy is 2.91 eV (2.8 across c and 3.1 along c). The mean ε₁ first rises through zero at 0.45 eV, but with an ε₂ of 80 that is too damped to count as a plasmon. The mean ε has no plasmon up to 24 eV.", "The mean ε₂ of the transitions between bands is already over 1 at 0.3 eV, the lowest energy that is looked at, so no onset is given.", "At 633 nm, by axis, ε is 1.1 + 23i across c and −3.3 + 15i along c.", "The absorption of a small sphere of it in water has no strong, clear peak between 0.5 and 5 eV, but rises to 78 μm² per μm³ by 5 eV. The sphere's plasmon needs ε₁ near −3.5 and a small ε₂.", "From 1.34 eV to 2.11 eV, ε₁ is negative for one polarisation and positive for another, and that is the widest of several such stretches. But to count as hyperbolic it has to be larger in size than ε₂ in both, and no such range is 0.05 eV wide. Within that stretch it comes nearest at 1.72 eV, where ε is 4.1 + 24i across c and −11 + 18i along c."]}, "run_times": {"this_property": ["r²SCAN single point with independent-particle optics (12 atoms, 320 k-points, 221 bands, k·p interpolation between the k-points): 4.3 min on 4 vCPUs (Intel Xeon)."]}}